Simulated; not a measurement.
{"formula": "Sr3Pt3Sn", "space_group": "Cmcm", "property": "relaxed structure and formation energy", "method": {"name": "r²SCAN", "program": "our DFT code", "known_error": "On alloys and other crystals with few anions or none in our tests, it missed measured formation enthalpies by 0.05 eV per atom and volumes by 1.5% on average. Its competing phases and elements may have used any of our builds. Put on one zero, their energies agreed within 0.13 meV per atom in nine of ten, but about one magnetic run in fifty ended in another state."}, "notes": ["A learned potential took the relaxation's first steps, and DFT finished it. No distortion of lower symmetry was looked for, except any that an order of spins or orbitals brings, so the crystal may be unstable against one.", "The values with spin–orbit coupling rest on a further run, with no atom moved. All the others leave it out. In our tests on six compounds, our DFT code and VASP differed by 0.01 eV per atom on average in the coupling's effect on the formation energy.", "The hull is built from a list of measured and predicted phases of these elements, in the same method. Most of those were relaxed by a learned potential and then loosely by DFT, which in a few left the potential's cell as it was.", "In our tests the cohesive energies of 22 transition metals missed by 0.4 eV per atom on average, and a compound carries its elements' errors in proportion.", "The states at the Fermi level are averaged over about 0.1 eV.", "A label such as Sr1 counts that element's sites, in the structure's order.", "The formation energy is relative to fcc Sr (ferromagnetic in r²SCAN, unlike the real metal; the moments lower that metal by about 8 meV per Sr atom), fcc Pt and grey Sn.", "Our list of phases has no other structure of this formula, so none was compared.", "r²SCAN puts grey tin, the reference for Sn, about 0.1 eV per atom too far below white tin, the metal (against the real difference in Mehl et al., arXiv:2010.07168). So a metal's formation energy can be about 0.1 eV too high for each Sn atom, as our fit to measured intermetallics also finds, with a wide scatter. That changes its energy above the hull only where elemental Sn is a competing phase."], "values": {"formation_energy_eV_per_atom": -0.886, "energy_above_hull_meV_per_atom": 54, "cohesive_energy_eV_per_atom": 4.56, "band_gap_eV": 0.0, "states_at_fermi_level_per_eV_per_atom": 0.59, "unenhanced_sommerfeld_coefficient_mJ_per_K2_per_mol_of_atoms": 1.39, "density_g_per_cm3": 8.84, "volume_Å3_per_atom": 25.95, "magnetic_order": "none", "formation_energy_with_spin_orbit_eV_per_atom": -0.85, "band_gap_with_spin_orbit_eV": 0.0, "states_at_fermi_level_with_spin_orbit_per_eV_per_atom": 0.62, "dimensions_of_bonding": 3, "is_polar": false, "nearest_neighbours_Å": {"Pt–Pt": 2.68, "Pt–Sn": 2.73, "Sr–Pt": 3.11}, "neighbours": {"Sr1": "7 Pt (2 at 3.11, 4 at 3.36 and 1 at 3.42 Å), 2 Sn at 3.64 Å and 6 Sr (2 at 3.80 and 4 at 3.90 Å)", "Sr2": "6 Pt at 3.22 to 3.28 Å, 3 Sn (1 at 3.51 and 2 at 3.63 Å) and 5 Sr (1 at 3.80, 2 at 3.87 and 2 at 3.90 Å)", "Pt1": "2 Pt at 2.68 Å (122° apart) and 7 Sr (2 at 3.11, 4 at 3.24 and 1 at 3.42 Å)", "Pt2": "2 Pt at 2.68 and 3.10 Å, 2 Sn at 2.73 Å and 6 Sr at 3.22 to 3.36 Å", "Sn": "4 Pt at 2.73 Å and 8 Sr (2 at 3.51, 4 at 3.63 and 2 at 3.64 Å) [icosahedron]"}, "lowest_mixture_of_other_formulas": [{"formula": "Sr2Pt2Sn", "space_group": "C2/c", "share_of_atoms": 0.714, "formation_energy_eV_per_atom": -0.956, "structure_is_from": "OQMD"}, {"formula": "SrPt", "space_group": "P6_3/mmc", "share_of_atoms": 0.286, "formation_energy_eV_per_atom": -0.902, "structure_is_by_analogy": true}], "energy_above_that_mixture_meV_per_atom": 54}, "structure": {"cell": {"a": 4.482, "b": 11.138, "c": 14.557}, "sites": [["Sr", "4c", 0, -0.001, 0.25], ["Sr", "8f", 0, 0.2834, 0.1051], ["Pt", "4c", 0, 0.6923, 0.25], ["Pt", "8f", 0, 0.4233, 0.5889], ["Sn", "4a", 0, 0, 0]], "relaxed_in": "r²SCAN", "before_relaxation": {"source": "a calculated one from the Alexandria database", "space_group": "Cmcm", "cell": {"a": 4.515, "b": 11.178, "c": 14.66}, "sites": [["Sr", "4c", 0, 0.0008, 0.25], ["Sr", "8f", 0, 0.285, 0.1054], ["Pt", "4c", 0, 0.6962, 0.25], ["Pt", "8f", 0, 0.4217, 0.5892], ["Sn", "4a", 0, 0, 0]]}}, "notes_on_the_results": {"notes": ["No lower state came from starting with parallel or opposed spins. The relaxation ended with a net 0.12 μB in its cell of 14 atoms, which counts as only a trace, so the final run had no spin."]}, "run_times": {"relaxation_and_ground_state": ["The learned potential PET-MAD, first guess at the structure, which DFT may not use (14 atoms): 15 s on 4 vCPUs (AMD EPYC).", "Our DFT code, r²SCAN single point, 2 runs (14 atoms): 20 s (96 k-points, light settings) and 23 s (24 k-points, spin-polarised) on 4 vCPUs (Intel Xeon).", "Our DFT code, r²SCAN single point, 9 runs: from 13 s (14 atoms, 96 k-points, spin-polarised, light settings) to 18 s (28 atoms, 48 k-points, spin-polarised, light settings) on 16 vCPUs (AMD EPYC), summing to 2.3 min.", "Our DFT code, r²SCAN relaxation, 2 runs (14 atoms, 120 k-points, spin-polarised, 6 steps): 50 to 67 s each on 16 vCPUs.", "Our DFT code, r²SCAN single point with band energies (14 atoms, 180 k-points, bands at 150 k-points): 29 s on 16 vCPUs (AMD EPYC).", "Our DFT code, r²SCAN single point with density of states (14 atoms, 54 k-points, 432-point k-mesh for the density of states): 16 s on 16 vCPUs (AMD EPYC).", "Our DFT code, r²SCAN+SOC single point with density of states (14 atoms, 54 k-points, 432-point k-mesh for the density of states): 41 s on 16 vCPUs (AMD EPYC).", "Together these used 94 vCPU-minutes."]}}